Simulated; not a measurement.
{"formula": "ScZr3Zn8", "space_group": "R3m", "property": "Bader charges", "method": {"name": "r²SCAN, with Bader's analysis of the density", "program": "our DFT code", "known_error": "In our tests on over 100 crystals, our DFT code's and VASP's mean charges of an element differed by 0.01 e in the median, and by about 0.3 e at most, in perchlorates, where our DFT code's match a calculation with all the electrons."}, "notes": ["Sites are numbered by element in the order of the structure's list, and are given only where an element's atoms differ by 0.05 e or more.", "A Bader charge is not an oxidation state: in a salt it's usually smaller, and in an alloy it also counts how the atoms share the space.", "Our own script averages the atoms' charges, and gives any maximum of the density on a bond between two like atoms of a non-metal or metalloid to those atoms.", "Electrons between the atoms, as in an electride, count as an atom's unless the density has a maximum there.", "The remaining notes are on the crystal's structure and ground state.", "r²SCAN can give a metal moments that are too large, or that the real one lacks, and can choose the wrong order."], "structure": {"cell": {"a": 5.199, "c": 25.488}, "sites": [["Sc", "3a", 0, 0, 0], ["Zr", "3a", 0, 0, 0.1257], ["Zr", "3a", 0, 0, 0.4991], ["Zr", "3a", 0, 0, 0.6237], ["Zn", "3a", 0, 0, 0.312], ["Zn", "3a", 0, 0, 0.812], ["Zn", "9b", 0.167, 0.833, 0.3952], ["Zn", "9b", 0.1667, 0.8333, 0.8957]], "relaxed_in": "r²SCAN", "starting_structure": "a calculated one from the Alexandria database"}, "values": {"mean_charges_e": {"Sc": 1.39, "Zr": 1.09, "Zn": -0.58}, "charges_of_unlike_sites_e": {"Zn1": -0.61, "Zn2": -0.55, "Zn3": -0.59, "Zn4": -0.58}, "mean_basin_volumes_Å3": {"Sc": 12.3, "Zr": 17.3, "Zn": 16.9}}, "ground_state": {"method": "r²SCAN", "program": "our DFT code", "energy_above_hull_meV_per_atom": 15, "magnetic_order": "ferromagnetic"}, "run_times": {"this_property": ["Our DFT code, r²SCAN single point with Bader charges (12 atoms, 512 k-points, spin-polarised): 45 s on 16 vCPUs (AMD EPYC)."]}}